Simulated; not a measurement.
{"formula": "Cu2CdGeTe2S2", "space_group": "C2", "property": "point defect", "of": {"defect": "N on S's site"}, "method": {"name": "r²SCAN supercell at one k-point, searched from several starting structures in PBEsol, corrected for its size, and set against HSE06's band edges", "program": "VASP 6.6.1, with our DFT code for the band edges and the permittivity, and pydefect 0.10.1 for the correction", "known_error": "Twenty-four acceptors' levels were 0.26 eV from measured ones on average, and mostly too deep; formation energies were 0.5 eV off for Schottky and Frenkel pairs, nearly all in halides, and a like calculation of neutral oxygen vacancies was 0.8 eV off."}, "notes": ["Charges from +1 to −1 were calculated, in a supercell of 48 atoms whose images lie 10.8 Å apart. There, at one mean-value k-point, away from Γ, VASP relaxed eight defect structures with PBEsol, and then, with r²SCAN, the best at each charge that the defect held. A relaxation stops, often at its first step in the second functional, once it is predicted to gain under 4 meV more in the first or 8 meV in the second, and that gain is counted. One that runs out of steps may have up to 50 meV left. The size correction (after Kumagai and Oba) uses a static permittivity of 12.1 to 13.6 by axis, from our DFT code's perturbation theory with r²SCAN. That functional gives this crystal a direct gap of only 0.41 eV, so the permittivity is a rough one, from a coarse k-mesh that avoids the points of high symmetry.", "N₂ is taken as no richer than at 1000 K and 1 bar, and all else is at 0 K.", "Only the nearest neighbours are listed, so longer bonds may be left out.", "The remaining notes are on the crystal's structure and ground state.", "r²SCAN puts Cu's and Ag's filled d levels too high, so such a compound's gap is typically 0.6 to 1.1 eV too narrow, and can close."], "caution": "Some of these results are doubtful; see the notes after them.", "values": {"host_band_gap_eV": 1.04, "stable_charges": [0, -1], "transition_levels": [{"charges": "0/-1", "above_valence_band_eV": 0.04, "below_conduction_band_eV": 1.01, "kind": "shallow acceptor"}], "formation_energy_with_fermi_level_at_valence_band_top_eV": {"0": 3.05, "-1": 3.09}, "formation_energy_with_fermi_level_in_mid_gap_eV": 2.56, "growth_for_these_energies": {"favours_the_defect": "most", "chemical_potentials_from_elements_at_0_K_eV": {"N": -1.03, "S": -0.72}, "in_equilibrium_with": ["the phases into which the crystal would decompose, in its place", "elemental Ge", "N₂ gas at 1000 K and 1 bar", "solid GeTe from Alexandria", "solid Cu₅Ge₂S₇ (structure by analogy)", "solid Cu₅Ge₂Te₇ (structure by analogy)"]}}, "structure": {"cell": {"a": 12.505, "b": 5.831, "c": 5.839, "beta": 116.08}, "sites": [["Cu", "4c", 0.2502, 0, 0.3031], ["Cd", "2a", 0, 0.479, 0], ["Ge", "2b", 0, 0.0397, 0.5], ["Te", "4c", 0.142, 0.7794, 0.8721], ["S", "4c", 0.1306, 0.2427, 0.3984]], "relaxed_in": "r²SCAN", "starting_structure": "a calculated one from the Open Quantum Materials Database"}, "ground_state": {"method": "r²SCAN", "program": "our DFT code", "energy_above_hull_meV_per_atom": 41, "magnetic_order": "none"}, "notes_on_the_results": {"notes": ["Aligned by the mean electrostatic potential, HSE06's valence-band top lies 0.51 eV below r²SCAN's, and its conduction-band bottom 0.12 eV above r²SCAN's, whose gap is 0.42 eV with the supercell's settings. These values leave out spin–orbit coupling, which narrows the ground state's gap by 0.05 eV. Unless it is said below, a deep level stays put while those edges move, so its depth changes by that edge's shift.", "The level (0/−1) is shallow: no deeper state of its hole was found by a search that began in PBEsol, and a hydrogen-like model with a calculated band mass of 0.45 free-electron masses binds it by roughly 0.036 eV.", "At a charge of −1, it has 1 Ge at 1.83 Å, 2 Cu at 1.97 Å and 1 Cd at 2.22 Å, where S had 2 Cu at 2.29 Å, 1 Ge at 2.30 Å and 1 Cd at 2.58 Å.", "These energies put the crystal 41 meV per atom above its competing phases of other formulas, so it is taken as level with them, which narrows the chemical potentials' range or fixes them.", "With the Fermi level at the valence-band top, the formation energy is 3.41 eV at a charge of +1. By these runs that charge is never stable, and in a larger cell the defect may not keep it."]}, "run_times": {"this_property": ["Our DFT code, r²SCAN single point (8 atoms, 48 k-points): 9 s on 4 vCPUs (AMD EPYC).", "Our DFT code, HSE06 single point with band energies (8 atoms, 75 k-points, bands at 1 k-point): 76 s on 16 vCPUs (AMD EPYC).", "Our DFT code, r²SCAN single point with band energies (8 atoms, 5×5×5 k-mesh, bands at 4 k-points): 16 s on 4 vCPUs (AMD EPYC).", "Our DFT code, r²SCAN DFPT permittivity and Born charges with their ground state (8 atoms, 48 k-points): 2.9 min on 16 vCPUs (AMD EPYC).", "Our DFT code, r²SCAN DFPT Γ-point phonons with their ground state (8 atoms, 48 k-points): 14 min on 16 vCPUs (AMD EPYC).", "pydefect, finite-size charge corrections, 8 runs: 3 s each on 4 vCPUs (AMD EPYC), summing to 24 s.", "Its runs, timed or not, include those on the perfect crystal, and any on an element, but not those behind its hull of competing phases."]}}